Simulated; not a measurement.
{"material": "amorphous Si₃₁Ge₇Te₆₂", "family": "selector and phase-change alloys", "design": {"base": "Te", "second": "Ge", "second_percent": 7, "third": "Si", "third_percent": 31, "fourth": null, "fourth_percent": 0}, "nominal_atomic_percent": {"Ge": 7.0, "Si": 31.0, "Te": 62.0}, "method": "A learned potential (a NEP) cooled 6 melts of about 100 atoms (starting temperature 1200 K) at 0.7 K/ps, under 0.3 GPa, and another, PET-MAD, annealed them. r²SCAN+rVV10 then relaxed each glass's atoms and volume at 0 K. The melts were cooled under a load, which was chosen to bring six trial glasses near their measured densities. So fast a quench leaves more disorder than a real glass has, and the composition may really crystallise or unmix. VASP then calculated the cells in r²SCAN+rVV10 at one k-point, without spin. A cell counts as relaxed if no force is over 0.15 eV/Å. A learned potential proposes how the ions follow a strain or a field, and directions in which it slides are pinned. That can leave one cell's modulus a fifth too high. The moduli are Voigt's averages, an upper bound. Neighbours are counted within 0.4 Å of the sum of their covalent radii but not across four-membered rings, and their means are over the atoms. The mean bond length averages each kind of bond's median. The formation energy is from the elements' crystals and molecules, whose runs had their own cutoff and k-meshes, with no correction. The electrons' responses are plain r²SCAN's. The spectrum is of independent electrons on a finer mesh, with the empty bands raised by HSE06's shift. Tauc's line is fitted where α is 100,000 to 400,000 per cm. The index is at 1550 nm, from that spectrum alone. The index leaves out the defects' absorption, below the Tauc gap or under 0.25 eV in r²SCAN. A nearly gapless cell's index can be a fifth from the others'.", "check_against_measurements": {"summary": "Against measurements on chalcogenide films and glasses, this method's mean error, and its root-mean-square error in a change, were: density 3% low and 4% (32 cases, and 1 with no value); Young's modulus 14% low and 20% (32 cases); index 7% high and 11% (18 cases); dielectric constant κ 4% high and 24% (8 cases, and 2 with no value); Tauc gap 22% low and 29% (27 cases). Over amorphous materials of all sorts, they were 1% high and 2% for 50 bond lengths, and 1% high and 13% for 53 coordination numbers. Between like materials the Tauc gap did no better than predicting no change. There were too few cases to judge dielectric constant κ. No formation energy or thermal conductivity was compared.", "properties": {"density": {"bar": "met", "least_change_taken_as_resolved": "10%"}, "Young's modulus": {"bar": "missed, with an error in a change of 20%, against a bar of 13% and 44% for predicting no change", "least_change_taken_as_resolved": "22%"}, "refractive index": {"bar": "missed, with an error in a change of 11%, against a bar of 3.5% and 22% for predicting no change", "least_change_taken_as_resolved": "13%"}, "mean bond length": {"bar": "missed, with an error in a change of 2.7% among films, against a bar of 2% and 22% for predicting no change", "least_change_taken_as_resolved": "4%"}, "mean coordination number": {"bar": "missed, with an error in a change of 13% (15% among films), against a bar of 10% and 69% for predicting no change", "least_change_taken_as_resolved": "17%"}}, "failed": {"Tauc gap, between like materials": "an error in a change of 29%, against a bar of 9% and 24% for predicting no change"}}, "remarks": ["Tauc's line is fitted to the cells' mean r²SCAN spectrum of independent electrons, raised by that much, where α is 100,000 to 400,000 cm⁻¹."], "density_g_per_cm3": {"mean": 4.438, "standard_error": 0.039, "cells": 6}, "youngs_modulus_gpa": {"mean": 18.637, "standard_error": 1.152, "cells": 6}, "refractive_index": {"mean": 3.102, "standard_error": 0.059, "cells": 4}, "static_dielectric_constant": {"mean": 11.321, "standard_error": 1.029, "cells": 2}, "tauc_gap_ev": {"mean": 1.117, "standard_error": 0.045, "cells": 4}, "mean_coordination": {"mean": 2.767, "standard_error": 0.004, "cells": 6}, "mean_bond_length_angstrom": {"mean": 2.548, "standard_error": 0.007, "cells": 6}, "formation_energy_ev_per_atom": {"mean": 0.022, "standard_error": 0.003, "cells": 6}, "reuss_lower_bound_on_youngs_modulus_gpa": 17.199, "neighbours": {"Ge": {"Ge": {"number": 0.095, "median_distance_angstrom": 2.587}, "Si": {"number": 0.333, "median_distance_angstrom": 2.441}, "Te": {"number": 3.048, "median_distance_angstrom": 2.672}}, "Si": {"Ge": {"number": 0.075, "median_distance_angstrom": 2.441}, "Si": {"number": 0.806, "median_distance_angstrom": 2.367}, "Te": {"number": 3.118, "median_distance_angstrom": 2.533}}, "Te": {"Ge": {"number": 0.344, "median_distance_angstrom": 2.672}, "Si": {"number": 1.559, "median_distance_angstrom": 2.533}, "Te": {"number": 0.167, "median_distance_angstrom": 2.816}}}, "spectrum": {"note": "Near and below the gap it includes the defect states that so fast a quench leaves.", "photon_energy_ev": [0.1, 0.6, 1.1, 1.6, 2.1, 2.6, 3.1, 3.6, 4.1], "epsilon_2": [0.0, 2.315, 0.904, 2.869, 4.664, 6.913, 8.511, 9.199, 10.085]}, "notes_on_the_results": {"remarks": ["Cell 1 gave no response to a field. The electrons didn't reach self-consistency.", "Cell 3 gave no response to a field. Its gap in r²SCAN is under 0.25 eV, which is too narrow for a finite field.", "HSE06's highest filled and lowest empty levels at Γ, which may be a defect's, lie 1.11, 0.89, 0.22, 1.01 eV apart in the cells. It puts the six levels on each side of the gap 0.38 eV further apart, on average, than r²SCAN does.", "The cells' own indices are 3.101, 3.083, 3.252, 2.966, and those cells' mean density is 4.476 g/cm³."]}, "run_times": ["melt and quench on a learned NEP in LAMMPS, and an anneal on PET-MAD-S 1.6, 6 runs (100 atoms): 984 to 1,171 s each on 4 vCPUs (AMD EPYC).", "r²SCAN+rVV10 relaxation in VASP, 6 runs (100 atoms): 375 to 989 s each on 16 vCPUs (AMD EPYC, Intel Xeon).", "r²SCAN response to a field in VASP, with no result, 2 runs: 67 to 7,918 s each on 16 vCPUs (AMD EPYC, Intel Xeon).", "r²SCAN+rVV10 elastic constants in VASP, 6 runs (100 atoms): 834 to 1,658 s each on 16 vCPUs (AMD EPYC, Intel Xeon).", "HSE06 levels in VASP, 4 runs (100 atoms): 162 to 227 s each on 16 vCPUs (AMD EPYC, Intel Xeon).", "r²SCAN optical spectrum in VASP, 4 runs (100 atoms): 498 to 1,060 s each on 16 vCPUs (AMD EPYC, Intel Xeon).", "r²SCAN response to a field in VASP, 2 runs (100 atoms): 1,596 to 1,612 s each on 16 vCPUs (Intel Xeon).", "r²SCAN+rVV10 force constants in VASP, 2 runs (100 atoms): 617 to 835 s each on 16 vCPUs (AMD EPYC)."]}